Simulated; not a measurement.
{"formula": "Cu2AlBSe4", "space_group": "I-4", "property": "point defect", "of": {"defect": "Si on B's site"}, "method": {"name": "DD-RSH-CAM supercell at one k-point, with the atoms held where r²SCAN left them after a search in PBEsol, and corrected for its size", "program": "VASP 6.6.1, with our DFT code for the band gap and the permittivities, and pydefect 0.10.1 for the correction", "known_error": "Seventeen donors' levels were 0.19 eV from measured ones on average, but the six deeper than 0.1 eV were 0.4 off and the worst 1.7."}, "notes": ["Only the nearest neighbours are listed, so longer bonds may be left out.", "The remaining notes are on the crystal's structure and ground state.", "r²SCAN puts Cu's and Ag's filled d levels too high, so such a compound's gap is typically 0.6 to 1.1 eV too narrow, and can close."], "structure": {"cell": {"a": 5.424, "c": 10.442}, "sites": [["Cu", "2a", 0, 0, 0], ["Cu", "2c", 0, 0.5, 0.25], ["Al", "2b", 0, 0, 0.5], ["B", "2d", 0, 0.5, 0.75], ["Se", "8g", 0.222, 0.2754, 0.8645]], "relaxed_in": "r²SCAN", "starting_structure": "a calculated one from the Open Quantum Materials Database"}, "values": {"host_band_gap_eV": 3.09, "stable_charges": [1, -1], "transition_levels": [{"charges": "+1/-1", "above_valence_band_eV": 2.19, "below_conduction_band_eV": 0.9}]}, "ground_state": {"method": "r²SCAN", "program": "our DFT code", "energy_above_hull_meV_per_atom": 35, "magnetic_order": "none"}, "notes_on_the_results": {"notes": ["Charges from +1 to −3 were calculated, in a supercell of 48 atoms whose images lie 10.0 Å apart. There, at one mean-value k-point, away from Γ, VASP relaxed 20 defect structures with PBEsol, and then, with r²SCAN, the best at each charge that the defect held. A relaxation stops, often at its first step in the second functional, once it is predicted to gain under 4 meV more in the first or 8 meV in the second, and that gain is counted. One that runs out of steps may have up to 50 meV left. The size correction (after Kumagai and Oba) uses a static permittivity of 9.5.", "VASP then ran DD-RSH-CAM on five of the defect's structures and on the perfect cell, with the atoms held. Those are the states that were stable in r²SCAN or might become so, and the hybrid hasn't tested any other charge. The valence-band top is the perfect cell's highest level, moved by r²SCAN's step from its k-point to the true top, and the gap of 3.1 eV is DD-RSH-CAM's by our DFT code. DD-RSH-CAM's share of exact exchange falls from 100% at short range to 13% at long range, which is the inverse of the crystal's electronic permittivity, and is half way between at 0.4 Å. In our tests DD-RSH-CAM gives Cu₂O its measured gap, but makes those of CuCl, CuBr and CuI 0.5 to 0.8 eV too wide.", "As the Fermi level rises through the gap, the defect's charge goes from +1 to −1. (+1/−1) lies 2.19 eV above the valence-band top and 0.90 eV below the conduction-band bottom. It takes more than one electron at once (negative U), and there the charge 0 lies 0.34 eV higher.", "Counting from the valence-band top, the study from r²SCAN's energies, in HSE06's gap of 2.6 eV, has (+1/−1) at 1.73 eV. That puts (+1/−1) 0.90 eV below HSE06's conduction-band bottom.", "At a charge of +1, it has 4 Se at 2.28 Å, where B had 4 Se at 2.09 Å. At a charge of −1, it has 3 Se at 2.38 to 2.44 Å, 2 Cu at 2.56 Å and 1 Al at 2.74 Å, where B had 4 Se at 2.09 Å (of which 1 Se is now 3.78 Å away), and lies 1.6 Å off the site."]}, "run_times": {"this_property": ["Our DFT code, r²SCAN DFPT permittivity and Born charges with their ground state (8 atoms, 5×5×5 k-mesh, further k-points of its own for the field's response): 18 s on 16 vCPUs (AMD EPYC).", "Our DFT code, RPA@r²SCAN dielectric matrix at one q-point with its ground state (8 atoms, 4 k-points, 641 empty bands, 150 eV screening cutoff): 10 s on 16 vCPUs (AMD EPYC).", "Our DFT code, DD-RSH-CAM single point (8 atoms, 75 k-points): 41 s on 16 vCPUs (AMD EPYC).", "Our DFT code, DD-RSH-CAM's screened stand-in single point with band energies (8 atoms, 75 k-points, bands at 3 k-points): 64 s on 16 vCPUs (AMD EPYC).", "Our DFT code, r²SCAN single point (8 atoms, 75 k-points): 7 s on 4 vCPUs (AMD EPYC).", "Our DFT code, HSE06 single point with band energies (8 atoms, 75 k-points, bands at 3 k-points): 53 s on 16 vCPUs (AMD EPYC).", "Our DFT code, r²SCAN single point with band energies (8 atoms, 128 k-points, bands at 4 k-points): 8 s on 4 vCPUs (AMD EPYC).", "Our DFT code, r²SCAN DFPT Γ-point phonons, permittivity and Born charges with their ground state (8 atoms, 5×5×5 k-mesh, further k-points of its own for the field's response): 35 s on 16 vCPUs (AMD EPYC).", "pydefect, finite-size charge corrections, 28 runs: 1 to 3 s each on 4 vCPUs (AMD EPYC), summing to 59 s.", "Its runs, timed or not, include those on the perfect crystal, and the semilocal search for the defect's structures."]}}